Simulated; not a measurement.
{"formula": "CH5PO3N2", "space_group": "P-1", "property": "band gap", "method": {"name": "HSE06, without phonons or spin–orbit coupling, but for the values that name the coupling", "program": "dft", "known_error": "In our tests on crystals of molecules or rare-gas atoms, HSE06's gap was 2 to 4.6 eV narrower than our G₀W₀'s and 3.8 narrower than one measured band gap, though 0.3 above one edge of absorption."}, "notes": ["Coordinates of k are in the reciprocal axes of the conventional cell."], "structure": {"cell": {"a": 4.781, "b": 5.879, "c": 7.787, "alpha": 100.25, "beta": 94.44, "gamma": 103.97}, "sites": [["C", "2i", 0.1051, 0.2798, 0.2081], ["H", "2i", 0.1156, 1.0258, 0.7202], ["H", "2i", 0.2129, 0.7642, 0.635], ["H", "2i", 0.2716, 0.0066, 0.0992], ["H", "2i", 0.4248, 0.285, 0.0488], ["H", "2i", 0.4035, 0.3296, 0.6108], ["P", "2i", 0.1637, 0.6073, 0.2503], ["O", "2i", 0.1072, 0.3358, 0.6926], ["O", "2i", 0.2841, 0.6965, 0.0965], ["O", "2i", 0.4012, 0.6854, 0.4191], ["N", "2i", 0.0951, 0.8472, 0.7159], ["N", "2i", 0.2777, 0.1849, 0.1123]], "relaxed_in": "r²SCAN+rVV10", "starting_structure": "a measured one from the Crystallography Open Database"}, "values": {"band_gap_eV": 5.78, "gap_type": "direct", "valence_top_at": "zone-boundary point k = (0.5, 0, 0)", "conduction_bottom_at": "zone-boundary point k = (0.5, 0, 0)", "least_direct_gap_eV": 5.78, "band_gap_with_spin_orbit_eV": 5.78}, "ground_state": {"method": "r²SCAN+rVV10", "program": "dft", "energy_above_hull_meV_per_atom": 95, "band_gap_eV": 4.68, "magnetic_order": "none"}, "notes_on_the_results": {"notes": ["Spin–orbit coupling doesn't change the gap in r²SCAN on this structure, and so is taken not to change HSE06's.", "The remaining notes are on the crystal's structure and ground state.", "Its volume ends 8% smaller than in the measured structure from which it began. The calculation leaves out thermal and zero-point expansion."]}, "run_times": {"this_property": ["HSE06 single point with band energies (24 atoms, 24 k-points, bands at 4 k-points): 12 s on 16 vCPUs (AMD EPYC).", "r²SCAN single point (24 atoms, 48 k-points): 11 s on 4 vCPUs (AMD EPYC).", "r²SCAN single point (24 atoms, 192 k-points): 13 s on 16 vCPUs (AMD EPYC).", "r²SCAN single point with band energies, 3 runs (24 atoms, 48 k-points): from 5 s (bands at 24 k-points) to 9 s (bands at 184 k-points) on 16 vCPUs (AMD EPYC), summing to 20 s.", "r²SCAN+SOC single point with band energies (24 atoms, 48 k-points, with a search for the band edges over many further k-points): 15 s on 16 vCPUs (AMD EPYC).", "Together these used 17 vCPU-minutes.", "Of these, the runs added for a study of the band edges with spin–orbit coupling (methods run: r²SCAN, r²SCAN+SOC) used 14 vCPU-minutes.", "A calculation may also rest on runs that weren't added for it."]}}